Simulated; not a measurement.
{"material": "amorphous Si₅₉N₄₁ at 2.619 g/cm³", "family": "covalent amorphous films", "design": {"base": "Si", "second": "N", "second_percent": 41, "third": null, "third_percent": 0, "fourth": null, "fourth_percent": 0, "packing": 95}, "nominal_atomic_percent": {"N": 41.0, "Si": 59.0}, "method": "One cell of this glass, which learned potentials quenched from the melt and DFT then relaxed. One cell's values scatter about the glass's. Springs hindered gas molecules from forming while it was hot, and where there is Si they also hinder any O from bonding to C or H. The density is an input. So fast a quench leaves far more dangling bonds than a real film has, and the composition may really crystallise or unmix. VASP then calculated the cells in r²SCAN+rVV10 at one k-point, without spin. A cell counts as relaxed if no force is over 0.15 eV/Å. A learned potential proposes how the ions follow a strain or a field, and directions in which it slides are pinned. That can leave one cell's modulus a fifth too high. The moduli are Voigt's averages, an upper bound. Neighbours are counted within 0.4 Å of the sum of their covalent radii but not across four-membered rings, and their means are over the atoms other than hydrogen. The mean bond length averages each kind of bond's median, and leaves out bonds to hydrogen. The formation energy is from the elements' crystals and molecules, whose runs had their own cutoff and k-meshes, with no correction. The electrons' responses are plain r²SCAN's. The spectrum is of independent electrons on a finer mesh, with the empty bands raised by HSE06's shift. The index is at 633 nm, from ε∞ in a finite field, with that spectrum's dispersion. A defect's absorption can pull a cell's index below √ε∞.", "check_against_measurements": {"summary": "Against measurements on deposited films, at their measured densities, this method's mean error, and its root-mean-square error in a change, were: Young's modulus 15% high and 31% (9 cases, and 4 with no value); index 31% high and 76% (10 cases, and 7 with no value); dielectric constant κ 4% low and 23% (13 cases, and 1 with no value). Over amorphous materials of all sorts, they were 1% high and 2% for 50 bond lengths, and 1% high and 13% for 53 coordination numbers. The index did no better than predicting no change. No formation energy or thermal conductivity was compared.", "properties": {"Young's modulus": {"bar": "missed, with an error in a change of 31%, against a bar of 22% and 143% for predicting no change", "least_change_taken_as_resolved": "37%"}, "dielectric constant κ": {"bar": "missed, with an error in a change of 23%, against a bar of 15% and 40% for predicting no change", "least_change_taken_as_resolved": "27%"}, "mean bond length": {"bar": "missed, with an error in a change of 2.7% among films, against a bar of 2% and 22% for predicting no change", "least_change_taken_as_resolved": "4%"}, "mean coordination number": {"bar": "missed, with an error in a change of 13% (15% among films), against a bar of 10% and 69% for predicting no change", "least_change_taken_as_resolved": "17%"}}, "failed": {"refractive index": "an error in a change of 76%, against a bar of 3.5% and 18% for predicting no change"}}, "atoms_in_the_cell": {"N": 40, "Si": 58}, "density_g_per_cm3": 2.619, "youngs_modulus_gpa": 181.451, "mean_coordination": 3.592, "mean_bond_length_angstrom": 1.937, "formation_energy_ev_per_atom": -0.635, "pressure_gpa": -2.064, "static_dielectric_constant": 10.326, "refractive_index": 2.871, "bulk_modulus_gpa": 115.155, "shear_modulus_gpa": 73.321, "electronic_dielectric_constant": 7.052, "hse06_gap_between_levels_at_gamma_ev": 1.587, "failures": [], "structure_from_the_learned_potential": {"cubic_cell_side_angstrom": 11.155, "positions_angstrom": {"N": [[2.083, 4.887, 7.146], [7.598, 11.129, 2.272], [4.89, 0.834, 3.752], [0.59, 9.047, 3.486], [6.422, 7.612, 8.062], [2.058, 9.012, 0.993], [9.345, 10.039, 4.015], [10.656, 9.245, 6.337], [2.207, 9.435, 5.793], [9.419, 1.129, 0.049], [2.53, 7.08, 2.925], [6.043, 1.146, 6.403], [0.692, 0.834, 5.709], [2.436, 1.504, 3.657], [9.094, 0.724, 6.242], [10.533, 9.745, 9.184], [3.592, 0.628, 6.214], [7.516, 10.137, 10.831], [4.045, 3.198, 5.657], [3.279, 5.605, 4.75], [0.692, 0.032, 10.901], [1.088, 4.579, 3.343], [0.062, 0.615, 2.527], [1.775, 10.937, 8.153], [4.334, 3.373, 2.776], [0.551, 2.925, 0.666], [9.866, 9.835, 1.205], [0.915, 6.887, 5.273], [3.279, 9.751, 3.341], [10.653, 1.359, 8.533], [4.735, 5.64, 7.19], [10.51, 5.336, 6.979], [7.623, 5.329, 7.117], [9.173, 7.575, 8.134], [3.272, 0.352, 1.193], [7.874, 9.386, 6.333], [7.856, 0.975, 8.704], [0.875, 7.443, 7.998], [6.448, 7.217, 5.316], [5.137, 9.653, 5.499]], "Si": [[9.186, 1.73, 9.516], [4.852, 0.717, 0.479], [9.186, 4.09, 9.556], [6.344, 8.851, 0.234], [7.646, 1.477, 6.992], [9.114, 5.826, 7.876], [10.827, 9.496, 10.91], [2.346, 7.708, 8.978], [6.275, 6.392, 6.848], [9.105, 6.071, 1.368], [0.736, 1.49, 3.988], [1.764, 5.997, 4.04], [8.531, 10.931, 0.788], [3.801, 2.475, 4.095], [3.775, 2.313, 8.971], [10.586, 10.146, 2.819], [3.654, 3.982, 1.287], [6.124, 3.297, 2.523], [4.865, 0.017, 9.409], [7.768, 8.674, 7.917], [7.174, 10.592, 9.197], [2.341, 10.5, 0.153], [2.092, 8.705, 2.645], [0.375, 0.027, 9.088], [2.336, 4.251, 8.844], [6.664, 8.927, 5.21], [1.312, 4.287, 1.619], [7.694, 5.525, 10.713], [10.575, 1.562, 6.745], [7.906, 3.787, 6.288], [0.862, 6.122, 6.854], [10.226, 3.809, 6.157], [6.199, 1.0, 2.351], [10.637, 8.499, 7.948], [9.028, 4.095, 2.608], [4.491, 2.005, 6.857], [5.909, 4.692, 0.721], [6.327, 6.474, 3.697], [1.277, 7.857, 11.059], [9.291, 10.186, 5.735], [0.281, 4.072, 10.357], [10.889, 3.631, 3.95], [6.097, 7.065, 9.718], [2.038, 11.064, 6.43], [4.053, 6.008, 8.851], [7.801, 9.692, 3.296], [5.048, 0.158, 5.437], [0.177, 5.98, 0.563], [3.579, 4.815, 6.188], [3.66, 9.0, 4.9], [4.032, 6.922, 3.925], [11.052, 1.304, 0.851], [7.3, 4.367, 4.103], [0.737, 8.643, 5.228], [7.534, 7.739, 2.049], [3.356, 0.225, 2.907], [4.94, 2.906, 10.798], [2.959, 9.968, 9.102]]}}, "structure_relaxed_by_dft": {"cubic_cell_side_angstrom": 11.155, "positions_angstrom": {"N": [[2.08, 4.932, 7.139], [7.585, 11.144, 2.269], [4.905, 0.86, 3.771], [0.612, 9.073, 3.493], [6.466, 7.606, 8.04], [2.059, 9.046, 0.982], [9.352, 10.068, 4.012], [10.668, 9.263, 6.332], [2.219, 9.419, 5.77], [9.434, 1.126, 0.05], [2.528, 7.099, 2.94], [5.984, 1.137, 6.513], [0.674, 0.843, 5.7], [2.446, 1.512, 3.679], [9.067, 0.742, 6.246], [10.558, 9.745, 9.187], [3.56, 0.605, 6.206], [7.703, 10.029, 10.83], [4.026, 3.183, 5.721], [3.272, 5.591, 4.745], [0.695, 0.055, 10.898], [1.048, 4.6, 3.336], [0.085, 0.645, 2.523], [1.76, 10.908, 8.118], [4.32, 3.383, 2.802], [0.538, 2.981, 0.668], [9.915, 9.846, 1.241], [0.908, 6.897, 5.266], [3.309, 9.761, 3.325], [10.637, 1.358, 8.524], [4.734, 5.657, 7.195], [10.509, 5.336, 6.955], [7.625, 5.324, 7.075], [9.209, 7.558, 8.116], [3.288, 0.381, 1.197], [7.899, 9.39, 6.333], [7.826, 0.973, 8.736], [0.891, 7.456, 7.993], [6.455, 7.241, 5.307], [5.15, 9.667, 5.485]], "Si": [[9.182, 1.742, 9.527], [4.854, 0.824, 0.458], [9.21, 4.085, 9.55], [6.426, 8.783, 0.067], [7.611, 1.482, 7.028], [9.113, 5.81, 7.856], [10.836, 9.526, 10.921], [2.356, 7.787, 8.961], [6.277, 6.397, 6.827], [9.072, 6.079, 1.379], [0.742, 1.527, 3.986], [1.751, 5.998, 4.042], [8.579, 10.925, 0.818], [3.806, 2.492, 4.128], [3.343, 2.228, 9.011], [10.616, 10.172, 2.831], [3.663, 4.038, 1.323], [6.109, 3.333, 2.517], [5.1, 10.392, 9.918], [7.823, 8.65, 7.908], [7.3, 10.52, 9.207], [2.349, 10.552, 0.151], [2.103, 8.725, 2.633], [0.382, 0.044, 9.078], [2.333, 4.318, 8.837], [6.682, 8.947, 5.219], [1.326, 4.345, 1.612], [7.734, 5.463, 10.703], [10.558, 1.579, 6.742], [7.897, 3.773, 6.262], [0.857, 6.138, 6.842], [10.215, 3.818, 6.133], [6.199, 1.046, 2.356], [10.659, 8.508, 7.942], [8.974, 3.972, 2.461], [4.38, 1.971, 6.969], [5.89, 4.588, 0.587], [6.309, 6.489, 3.694], [1.281, 7.88, 11.053], [9.301, 10.21, 5.734], [0.287, 4.14, 10.35], [10.827, 3.663, 3.91], [6.191, 6.967, 9.674], [2.017, 11.044, 6.403], [4.048, 6.068, 8.845], [7.811, 9.712, 3.293], [5.039, 0.182, 5.465], [0.137, 6.044, 0.568], [3.577, 4.814, 6.199], [3.678, 8.999, 4.882], [4.021, 6.902, 3.917], [11.058, 1.346, 0.859], [7.321, 4.395, 4.057], [0.743, 8.645, 5.221], [7.483, 7.763, 2.05], [3.383, 0.246, 2.914], [4.679, 2.911, 10.704], [2.978, 10.045, 9.096]]}}, "run_times": ["melt and quenches on learned NEPs in LAMMPS, and an anneal on PET-MAD-S 1.6, 6 runs (98 to 102 atoms): 3,146 to 6,261 s each on 4 vCPUs (AMD EPYC).", "r²SCAN+rVV10 relaxation in VASP, 6 runs (98 to 102 atoms): 332 to 848 s each on 16 vCPUs (AMD EPYC, Intel Xeon).", "r²SCAN response to a field in VASP, 4 runs (98 to 102 atoms): 630 to 1,485 s each on 16 vCPUs (AMD EPYC, Intel Xeon).", "r²SCAN response to a field in VASP (again, by damped steps, as the Born charges had missed their sum rule), 2 runs (98 to 102 atoms): 2,860 to 3,734 s each on 16 vCPUs (Intel Xeon).", "r²SCAN+rVV10 force constants in VASP, 4 runs (98 to 102 atoms): 380 to 558 s each on 16 vCPUs (AMD EPYC).", "r²SCAN+rVV10 elastic constants in VASP, 6 runs (98 to 102 atoms): 565 to 769 s each on 16 vCPUs (AMD EPYC, Intel Xeon).", "HSE06 levels in VASP, 4 runs (98 to 102 atoms): 102 to 154 s each on 16 vCPUs (Intel Xeon).", "r²SCAN optical spectrum in VASP, 4 runs (98 to 102 atoms): 327 to 394 s each on 16 vCPUs (AMD EPYC, Intel Xeon)."]}